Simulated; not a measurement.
{"step": "HI* + O* → OH* + I*", "face": "NiAl(110)", "about": "Part of a network of reactions for the thermal atomic layer deposition of NiAl on itself. The slab was cut from the crystal at rev-vdW-DF2's lattice (a = 2.881 Å), and is 6.2 Å thick, with its lowest 50% of atoms held and Al and Ni outermost. In rev-vdW-DF2 it had the lowest surface energy of 8 endings of 5 low-index faces that aren't polar, each in its smallest cell, at chemical potentials midway between those of the film's equilibria with its two neighbouring solids. In rev-vdW-DF2's tests of this slab with Cl, CO and an adatom, a finer k-mesh than the energies' moved an energy of adsorption by up to 0.02 eV (1.2%), a wider cell (where the site was the same) by 0.01 eV (1.1%), and more held layers by 0.04 eV (2.9%), where the percentages are of those energies' mean size.", "method": "Plane-wave PAW DFT in our DFT code. rev-vdW-DF2 made the structures and vibrations, from starts that learned potentials proposed, and r²SCAN+rVV10, optB88-vdW and RPBE are single points on those structures. optB88-vdW is close kin to rev-vdW-DF2, so their agreement shows little, and RPBE has no dispersion, so it binds large fragments too weakly. A star marks what is adsorbed. Each fragment is alone in its cell on a clean face, where a film that grows is crowded and rough. Energies are electronic, with no zero-point energy unless they say so. The slab is Al32Ni32, with its lowest 32 atoms held, in a cell of 0.94 nm² by 25 Å, with a dipole correction. Its k-mesh is 2×2 shifted for structures and 3×3 for energies, which are extrapolated from a Gaussian smearing of 0.2 eV. Each energy had a search for lower electronic states. rev-vdW-DF2's also tested for a magnet, and the other methods have spin only where it found one. Wavenumbers are with the slab held still, so by the reduced mass the stretch of a bond to one of its atoms is too low, by up to about half where that atom is much the lighter. Reactants and products are each at their lowest found, and apart, from runs that aren't among those timed here. Atoms count as bonded within 1.22 times the sum of their covalent radii plus 0.1 Å, and hollows of different stacking aren't told apart.", "search": "The learned potential PET-MAD began 36 scans and 80 guesses with the bonds half made, and refined the lowest. Another learned potential climbed from 32 copies of the lowest tops. DFT tried 1 of the lowest paths, and a lower one may exist. Moves between sites and conformers are taken to be faster than the step. One calculator jumped between all these structures, which is the likely cause of any warning on its trajectory's energy.", "known_errors": ["Against 15 barriers of small molecules on Ru, Rh, Ir and NiAl, derived from measurements (three are those of functionals that match molecular beams, one of them RPBE), the mean absolute error was 0.41 eV (46% of the mean size) in rev-vdW-DF2, 0.50 (55%) in r²SCAN+rVV10, 0.35 (39%) in optB88-vdW and 0.16 (18%) in RPBE. On average rev-vdW-DF2 put the 7 from the gas 0.56 eV (77%) too low, the 5 splittings on the surface 0.29 eV (31%) too low and the 3 recombinations 0.28 eV (22%) too high. In rev-vdW-DF2, 29 differences between them of over 0.2 eV (0.87 on average) were 58% off, and 86% had the right sign. So rev-vdW-DF2 missed our pass mark (0.2 eV and 25%, with differences under 50% off and 85% right in sign). RPBE met it. Trends between faces are barely tested. No measured case had a halogen, a precursor or a large ligand, or was on Mo or a silicide.", "A random 162 steps were searched again on PET-MAD alone, about three times as hard and from another seed. In rev-vdW-DF2 its top was over 0.1 eV lower (about 14% of a typical barrier) in 24, and that much higher in 11. Only 10 of the lower ones were converged saddles that lead to the products, and those were at most 0.5 eV lower.", "As a test of the program alone, VASP made r²SCAN+rVV10 single points on the same structures for 1099 steps of smaller fragments without spin. Its barriers differed from our DFT code's by a mean 0.004 eV (0.6% of their mean size), and by at most 0.03."], "outcome": "On the lowest proposed path DFT found no saddle, and its start relaxed straight to the products. The top is no stationary point: DFT relaxed it with its reacting coordinates held where PET-MAD's path was highest, and with springs on any other bond within the adsorbate that was about to part.", "top_above_the_reactants_eV": {"rev-vdW-DF2": -0.04, "r²SCAN+rVV10": -0.07, "optB88-vdW": -0.02, "RPBE": 0.03, "range": "0.10 eV, of values near zero (0.05 eV without RPBE)"}, "reaction_energy_eV": {"rev-vdW-DF2": -1.18, "r²SCAN+rVV10": -1.41, "optB88-vdW": -1.05, "RPBE": -1.05, "range": "0.36 eV, 31% of their mean size (0.36 eV without RPBE)", "signs": "agree"}, "rates": {"about": "By transition-state theory, at kT/h over the highest in free energy of the top and the two sides, with no tunnelling, diffusion or count of equivalent paths. Where two fragments meet, a constant is per site, and is to be multiplied by both coverages. The adsorbate's atoms vibrate harmonically on a rigid slab, with imaginary modes and those under 50 cm⁻¹ raised to that, which understates the entropy of what is loosely bound.", "°C": [200, 300, 400], "forward": {"rev-vdW-DF2_zero_point_change_to_the_top_eV": 0.06, "rev-vdW-DF2_prefactor_over_the_top_at_300_°C_per_s": "3.9e+11", "log10_rate_constant_per_s": {"rev-vdW-DF2": [11.5, 11.5, 11.5], "r²SCAN+rVV10": [11.7, 11.7, 11.6], "optB88-vdW": [11.3, 11.3, 11.3], "RPBE": [10.7, 10.8, 10.9], "range": [1.0, 0.9, 0.7], "range_without_RPBE": [0.4, 0.4, 0.3]}}, "backward": {"rev-vdW-DF2_zero_point_change_to_the_top_eV": -0.11, "rev-vdW-DF2_prefactor_over_the_top_at_300_°C_per_s": "8.7e+11", "log10_rate_constant_per_s": {"rev-vdW-DF2": [1.0, 2.9, 4.3], "r²SCAN+rVV10": [-1.1, 1.1, 2.7], "optB88-vdW": [2.2, 3.9, 5.1], "RPBE": [1.7, 3.5, 4.7], "range": [3.3, 2.8, 2.4], "range_without_RPBE": [3.3, 2.8, 2.4]}}}, "in_rev-vdW-DF2": {"apart": {"HI*": "H to 1 Ni", "O*": "O to 2 Al and 1 Ni", "I*": "I to 2 Al and 2 Ni", "OH*": "O to 2 Al"}, "along_the_path": {"top": {"eV_against_the_top_on_the_structures_mesh": 0.0, "parting_I1–H2_Å": 1.7, "forming_H2–O3_Å": 1.73, "bonded": "O to 2 Al and 1 Ni"}, "after": {"eV_against_the_top_on_the_structures_mesh": -1.08, "parting_I1–H2_Å": 2.96, "forming_H2–O3_Å": 0.98, "bonded": "I to 1 Al and 1 Ni; O to 2 Al"}}, "at_the_top": {"bonds_to_the_slab_Å": {"O3–Al(s)": [1.84, 1.84], "O3–Ni(s)": [2.03]}, "own_bonds_Å": {"I1–H2": 1.7}, "bader_charge_e": -1.49, "bader_charges_e": {"I1": -0.09, "H2": 0.12, "O3": -1.52}, "work_function_eV": {"clean": 4.89, "with_it": 4.83}, "d_band_centre_of_the_bonded_atoms_when_clean_eV": -1.53, "largest_move_of_a_slab_atom_Å": 0.18, "wavenumbers_cm-1": "54i 8 31 274 331 445 535 566 1543", "structure_Å": "I1 0.00 0.00 3.06; H2 1.50 0.40 2.37; O3 2.62 0.49 1.05; Al(s) 3.96 1.33 0.10; Al(s) 2.34 -1.02 0.03; Ni(s) 1.34 1.45 -0.19"}}, "notes": ["In rev-vdW-DF2, r²SCAN+rVV10 the top lies below the reactants or the products, so the barrier is only the rise to the higher of those."], "run_times": ["a search for a fragment's poses with the learned potential PET-MAD (66 atoms): 133 s on 16 vCPUs (AMD EPYC).", "a search for a step's saddles with the learned potential PET-MAD (67 atoms): 1,327 s on 16 vCPUs (AMD EPYC).", "rev-vdW-DF2 search for a saddle and its ends in our DFT code, with the learned potential PET-MAD choosing the steps, 2 runs (67 atoms): 468 to 784 s each on 16 vCPUs (AMD EPYC).", "rev-vdW-DF2 relaxation of a slab in our DFT code (64 atoms): 23 s on 16 vCPUs (AMD EPYC).", "rev-vdW-DF2 single point on a slab in our DFT code, with a search for lower electronic states, 3 runs (64 to 67 atoms): 12 to 295 s each on 16 vCPUs (AMD EPYC).", "r²SCAN+rVV10 single point on a slab in our DFT code, with a search for lower electronic states, 2 runs (64 to 67 atoms): 68 to 132 s each on 16 vCPUs (AMD EPYC).", "optB88-vdW single point on a slab in our DFT code, with a search for lower electronic states, 2 runs (64 to 67 atoms): 25 to 45 s each on 16 vCPUs (AMD EPYC).", "RPBE single point on a slab in our DFT code, with a search for lower electronic states, 2 runs (64 to 67 atoms): 17 to 33 s each on 16 vCPUs (AMD EPYC).", "searches for saddles and their ends with a learned potential, and not DFT (67 atoms): 26 s on one shared H100.", "rev-vdW-DF2 force constants of an adsorbate by finite differences in our DFT code (67 atoms): 214 s on 16 vCPUs (AMD EPYC)."]}